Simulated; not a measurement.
{"formula": "LiLa2OsO6", "space_group": "P2_1/c", "property": "surface energy and band edges", "of": {"face": "(0 0 1)", "terminations": ["1.5 O (out of 2 O), with LiOs at 0.34 Å beneath it as cut", "0.5 O (out of 2 O), with La2O2 at 1.62 Å beneath it as cut"]}, "method": {"name": "r²SCAN on a slab", "program": "dft"}, "notes": ["The cut shares one plane's atoms unevenly between the two sides, and a face that ends in a whole plane can have very different values.", "The slab's two sides differ, so its energy and stress are their means, and any pair of numbers is in the order of the terminations.", "The slab is bare and stoichiometric. A learned potential (PET-OMat) chose its cut.", "The values leave out spin–orbit coupling.", "The remaining notes are on the crystal's structure and ground state.", "With spin–orbit coupling a gap in r²SCAN is usually too narrow, so it needn't be nearer the real one than the gap without.", "The magnetic orders were compared without spin–orbit coupling, which is strong on Os, and can change which is lowest.", "r²SCAN can choose the wrong magnetic order, or give one to a crystal that really has none."], "caution": "Some of these results are doubtful; see the notes after them.", "structure": {"cell": {"a": 5.562, "b": 5.674, "c": 9.628, "beta": 125.14}, "sites": [["Li", "2a", 0, 0, 0], ["La", "4e", 0.2396, 0.0479, 0.7489], ["Os", "2d", 0.5, 0, 0.5], ["O", "4e", 0.1745, 0.1979, 0.4578], ["O", "4e", 0.2596, 0.7179, 0.455], ["O", "4e", 0.3399, 0.0208, 0.2578]], "relaxed_in": "r²SCAN", "starting_structure": "a calculated one from the Materials Project", "slab": {"atoms": 120, "thickness_A": 23.6, "surface_cell": {"a": 7.95, "b": 7.94, "gamma": 88.9}}}, "values": {"mean_surface_energy_J_per_m2": null, "ionisation_energy_eV": null, "electron_affinity_eV": null}, "ground_state": {"method": "r²SCAN", "program": "dft", "energy_above_hull_meV_per_atom": 0, "magnetic_order": "antiferromagnetic"}, "notes_on_the_results": {"notes": ["As cut, the slab has an electric field inside, from a polar cut or from charge that passes between its sides, and it wasn't relaxed. Another termination of this face needn't have one. Such a field tilts a slab's levels, and makes its energy depend on its thickness. So its figures are unreliable, and none is given as a value.", "The cut breaks 17.4 La–O (2.44 to 2.77 Å), 4.8 Li–O (2.09 to 2.13 Å) and 4.8 Os–O (1.96 to 1.97 Å) bonds per nm², for the two new faces together.", "The remaining notes are on the crystal's structure and ground state.", "The ground state's band edges weren't searched for again with spin–orbit coupling, so its gap with that may be too wide.", "Without a U, the gap in r²SCAN of a compound with moments on an open d shell can be several times too narrow."], "on_the_method": {"known_error": "None applies, since it gives no value."}}, "run_times": {"this_property": ["The learned potential PET-OMat, first guess at the structure, which DFT may not use (40 atoms): 8 s on 4 vCPUs (Intel Xeon).", "The learned potential PET-OMat, screening and relaxations of candidate slabs, 4 runs: from 2.3 min (at most 96 atoms, 1 face) to 14 min (at most 200 atoms, 8 faces) on 16 vCPUs, summing to 25 min.", "r²SCAN single point, 15 runs (spin-polarised): from 15 s (40 atoms, 24 k-points) to 5.8 min (120 atoms, 9 k-points, cell with vacuum) on 16 vCPUs (AMD EPYC), summing to 34 min.", "r²SCAN single point, 3 runs (spin-polarised, cell with vacuum): from 9.3 min (120 atoms, 49 k-points) to 24 min (200 atoms, 25 k-points) on 32 vCPUs, summing to 49 min.", "r²SCAN relaxation in a fixed cell, 5 runs (spin-polarised, cell with vacuum): from 1.7 min (80 atoms, 6 k-points, 8 steps) to 6.0 min (120 atoms, 4 k-points, 11 steps) on 16 vCPUs (AMD EPYC), summing to 22 min.", "r²SCAN single point with band energies, 3 runs (spin-polarised): from 17 s (40 atoms, 16 k-points, bands at 1 k-point) to 8.0 min (120 atoms, 12 k-points, bands at 17 k-points, cell with vacuum) on 16 vCPUs (AMD EPYC), summing to 15 min.", "HSE06 single point (40 atoms, 16 k-points, spin-polarised): 39 s on 32 vCPUs (AMD EPYC).", "HSE06 single point, 2 runs (80 atoms, spin-polarised, cell with vacuum): 3.7 min (4 k-points) and 12 min (6 k-points) on 16 vCPUs (AMD EPYC).", "Together these used 56 vCPU-hours.", "These runs were for 6 cuts of its faces together."]}}